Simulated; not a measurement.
{"formula": "Ba3Sn9Bi2", "space_group": "Immm", "property": "optical response and colour of a metal", "method": {"name": "r²SCAN", "program": "dft", "known_error": "In our tests on 21 metals, its reflectance near 633 nm missed the measured one by 4 percentage points in the median, but by 19 to 28 in copper, TiN and AuAl₂, and in an earlier test by 38 in VN."}, "notes": ["The spectrum is that of independent particles, without local fields or spin–orbit coupling. The free electrons' damping isn't calculated, but taken as 0.1 eV. The transitions between bands are smeared by 0.1 eV, and their lifetimes, which would smooth peaks and dips, are left out.", "A reflectance is a flat surface's at normal incidence, and the colour is that of its mirror reflection in daylight. They and ε are means over polarisations. The film is free-standing and has that mean ε, and the sunlight is AM1.5G. The sphere is far smaller than the wavelength, and a value for a range is a mean over photon energy.", "The lowest plasmon is taken as the first energy at which ε₁ rises through zero with an ε₂ under 2, or under 5 if that zero is sharp. The strongest peak of energy loss can lie far higher. Over 8 eV ε₁ often grazes zero, so the plasmon can be many eV wide, and another zero could have counted. Its energy hasn't been tested against measurement.", "The remaining notes are on the crystal's structure and ground state.", "r²SCAN puts grey tin, the reference for Sn, about 0.1 eV per atom too far below white tin, the metal (against the real difference in Mehl et al., arXiv:2010.07168). So a metal's formation energy can be about 0.1 eV too high for each Sn atom, as our fit to measured intermetallics also finds, with a wide scatter. That changes its energy above the hull only where elemental Sn is a competing phase."], "values": {"unscreened_plasma_energy_of_free_electrons_eV": 3.71, "least_unscreened_plasma_energy_over_polarisations_eV": 2.21, "polarisation_of_plasmon_and_onset": "along a", "lowest_plasmon_eV": 11.27, "interband_onset_eV": null, "reflectance_percent": {"450 nm": 65, "550 nm": 64, "633 nm": 64, "650 nm": 64}, "permittivity_at_633_nm": {"ε1": -5.7, "ε2": 29}, "interband_ε2": {"0.5 eV": 73, "0.75 eV": 48, "1 eV": 40, "1.25 eV": 31, "1.5 eV": 31, "2 eV": 28, "3 eV": 14, "5 eV": 4.6}, "plasmonic_quality_−ε1/ε2_at_633_nm": 0.2, "colour_CIELAB": {"L*": 84, "a*": 0, "b*": -1, "C*": 1}, "sunlight_absorbed_by_an_opaque_piece_percent": 35, "daylight_through_a_10_nm_film_percent": 16, "width_of_hyperbolic_range_eV": 0.0, "absorption_of_a_small_sphere_in_water_um2_per_um3": {"400 to 700 nm": 12, "700 to 1350 nm": 3.7}, "mean_interband_ε2_from_800_to_2500_nm": 42}, "structure": {"cell": {"a": 5.255, "b": 10.416, "c": 16.793}, "sites": [["Ba", "2a", 0, 0, 0], ["Ba", "4i", 0, 0, 0.3081], ["Sn", "2d", 0.5, 0, 0.5], ["Sn", "8l", 0, 0.271, 0.1373], ["Sn", "8l", 0, 0.358, 0.3248], ["Bi", "4h", 0, 0.2262, 0.5]], "relaxed_in": "r²SCAN", "starting_structure": "a calculated one from the Alexandria database"}, "ground_state": {"method": "r²SCAN", "program": "dft", "energy_above_hull_meV_per_atom": 128, "magnetic_order": "none"}, "notes_on_the_results": {"notes": ["The free electrons' plasma energy is 3.71 eV (4.7 along a, 2.2 along b and 3.7 along c). The plasmon is given for light polarised along a, where the crystal conducts best. With the transitions between bands, the lowest plasmon lies at 11.27 eV, where that polarisation's ε₁ rises through zero and ε₂, with the free electrons' part, is 0.41.", "For light polarised along a, the ε₂ of the transitions between bands is already over 1 at 0.3 eV, the lowest energy that is looked at, so no onset is given. A clear window, in which it stays under 1 just above the plasmon, is looked for only where the plasmon lies under 5 eV.", "At 633 nm, by axis, ε is −10 + 25i along a, 3.3 + 34i along b and −10 + 29i along c. Depending on the polarisation, it reflects 66% along a, 61% along b and 66% along c, a contrast of 6 points by the unrounded values.", "The absorption of a small sphere of it in water has no strong, clear peak between 0.5 and 5 eV, but rises to 103 μm² per μm³ by 5 eV. The sphere's plasmon needs ε₁ near −3.5 and a small ε₂.", "From 0.40 eV to 2.06 eV, ε₁ is negative for one polarisation and positive for another. But to count as hyperbolic it has to be larger in size than ε₂ in both, and no such range is 0.05 eV wide. Within that stretch it comes nearest at 1.08 eV, where ε is −21 + 39i along a, 14 + 25i along b and −16 + 50i along c."]}, "run_times": {"this_property": ["r²SCAN single point with independent-particle optics (14 atoms, 135 k-points, 233 bands, k·p interpolation between the k-points): 4.0 min on 4 vCPUs (Intel Xeon)."]}}